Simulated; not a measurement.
{"formula": "Ca7Cu17O24", "space_group": "Pm", "property": "band gap and magnetic moments under pressure", "method": {"name": "r²SCAN, from cells of slightly less and more volume with the shape and atoms relaxed, at 0 K", "program": "dft", "known_error": "In our tests of r²SCAN on nine mostly stiff crystals without moments, the gap's dE/d ln V was on average 1.0 eV from the measured one and its dE/dP 7 meV per GPa, though a soft crystal's error per GPa can be many times that, and those tests say nothing of a magnet's slopes."}, "notes": ["The remaining notes are on the crystal's structure and ground state.", "A non-collinear magnetic order, of which none was calculated, may be lower.", "r²SCAN can choose the wrong magnetic order, or give one to a crystal that really has none."], "caution": "The crystal's structure or ground state is in some doubt; see the notes after the results.", "structure": {"cell": {"a": 3.529, "b": 16.149, "c": 10.04, "beta": 91.29}, "sites": [["Ca", "1a", 0, 0, 0], ["Ca", "2c", 0.0186, 0.2524, 0.9991], ["Ca", "2c", 0.2539, 0.1273, 0.5011], ["Ca", "2c", 0.2842, 0.3768, 0.5037], ["Cu", "1a", 0.7609, 0, 0.3365], ["Cu", "1a", 0.7676, 0, 0.6669], ["Cu", "1b", 0.1174, 0.5, 0.9992], ["Cu", "1b", 0.7606, 0.5, 0.3318], ["Cu", "1b", 0.8321, 0.5, 0.678], ["Cu", "2c", 0.4892, 0.3781, 0.1613], ["Cu", "2c", 0.4966, 0.1261, 0.8346], ["Cu", "2c", 0.5029, 0.1261, 0.1634], ["Cu", "2c", 0.5318, 0.3805, 0.8447], ["Cu", "2c", 0.7631, 0.2526, 0.3332], ["Cu", "2c", 0.7731, 0.2525, 0.671], ["O", "1a", 0.0079, 0, 0.5028], ["O", "1a", 0.5226, 0, 0.8319], ["O", "1a", 0.5311, 0, 0.1659], ["O", "1b", 0.0003, 0.5, 0.5023], ["O", "1b", 0.4747, 0.5, 0.1673], ["O", "1b", 0.6954, 0.5, 0.8592], ["O", "2c", 0.2169, 0.3847, 0.9963], ["O", "2c", 0.2527, 0.1251, 0.9977], ["O", "2c", 0.5266, 0.2534, 0.837], ["O", "2c", 0.5389, 0.253, 0.1602], ["O", "2c", 0.7282, 0.127, 0.3352], ["O", "2c", 0.7339, 0.3769, 0.3313], ["O", "2c", 0.7369, 0.1269, 0.6688], ["O", "2c", 0.7693, 0.3769, 0.6764], ["O", "2c", 0.9942, 0.2536, 0.5028]], "relaxed_in": "r²SCAN", "starting_structure": "a calculated one from the Materials Project"}, "values": {"gap_slope_with_pressure_meV_per_GPa": 18.3, "gap_slope_with_log_volume_eV": -1.13, "least_direct_gap_slope_with_log_volume_eV": -1.4, "log_moment_slope_with_log_volume": 0.01, "hydrostatic_bulk_modulus_GPa": 61.7}, "ground_state": {"method": "r²SCAN", "program": "dft", "energy_above_hull_meV_per_atom": 48, "band_gap_eV": 0.82, "magnetic_order": "ferrimagnetic"}, "notes_on_the_results": {"notes": ["With 2% less and more volume (steps of 0.02 in ln V), and the shape and atoms relaxed, in the same magnetic order, the pressure changes by +1.25 and −1.22 GPa, which is a bulk modulus of 61.7 GPa. Each 1% of volume changes a by 0.69%, b by 0.07% and c by 0.24%, and the angles too.", "The r²SCAN gap changes by +22 meV when squeezed and by −23 meV when stretched, so dE/d ln V is −1.13 eV and dE/dP is 18.3 meV per GPa.", "The least direct gap changes by +28 meV when squeezed and by −28 meV when stretched, so its dE/d ln V is −1.40 eV and its dE/dP is 22.8 meV per GPa.", "The integral of the spin density's size, which is 0.26 μB per atom, changes by +0.04% when squeezed and by +0.06% when stretched, so d ln m/d ln V is 0.01. The net moment doesn't change.", "The remaining notes are on the crystal's structure and ground state.", "The crystal's relaxation began in space group Pmm2 with 48 atoms in the primitive cell, and didn't keep that symmetry.", "Without a U, the gap in r²SCAN of a compound with moments on an open d shell can be several times too narrow."]}, "run_times": {"this_property": ["r²SCAN relaxation in a fixed cell, 9 runs (48 atoms, 72 k-points, spin-polarised): from 4.6 min to 17 min (both of those: 5 steps) on 16 vCPUs, summing to 83 min.", "r²SCAN single point with band energies, 3 runs (48 atoms, 72 k-points, spin-polarised): from 4.7 min (bands at 37 k-points) to 5.6 min (bands at 33 k-points) on 16 vCPUs (Intel Xeon), summing to 15 min.", "Together these used 26 vCPU-hours."]}}